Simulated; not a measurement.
{"formula": "LaPtZnGe2", "space_group": "I-4m2", "property": "optical response and colour of a metal", "method": {"name": "r²SCAN", "program": "dft", "known_error": "In our tests on 21 metals, its reflectance near 633 nm missed the measured one by 4 percentage points in the median, but by 19 to 28 in copper, TiN and AuAl₂, and in an earlier test by 38 in VN."}, "notes": ["The spectrum is that of independent particles, without local fields or spin–orbit coupling. The free electrons' damping isn't calculated, but taken as 0.1 eV. The transitions between bands are smeared by 0.1 eV, and their lifetimes, which would smooth peaks and dips, are left out.", "A reflectance is a flat surface's at normal incidence, and the colour is that of its mirror reflection in daylight. They and ε are means over polarisations. The film is free-standing and has that mean ε, and the sunlight is AM1.5G. The sphere is far smaller than the wavelength, and a value for a range is a mean over photon energy.", "r²SCAN misplaces the f levels of La, so the transitions from or to them are unreliable.", "The lowest plasmon is taken as the first energy at which ε₁ rises through zero with an ε₂ under 2, or under 5 if that zero is sharp. The strongest peak of energy loss can lie far higher. Over 8 eV ε₁ often grazes zero, so the plasmon can be many eV wide, and another zero could have counted. Its energy hasn't been tested against measurement."], "caution": "The crystal's structure or ground state is in some doubt; see the notes after the results.", "structure": {"cell": {"a": 4.264, "c": 10.614}, "sites": [["La", "2a", 0, 0, 0], ["Pt", "2c", 0, 0.5, 0.25], ["Zn", "2d", 0, 0.5, 0.75], ["Ge", "4e", 0, 0, 0.3806]], "relaxed_in": "r²SCAN", "starting_structure": "a guess, made by putting other elements into a known structure and scaling its cell"}, "values": {"unscreened_plasma_energy_of_free_electrons_eV": 4.17, "least_unscreened_plasma_energy_over_polarisations_eV": 3.67, "polarisation_of_plasmon_and_onset": "across c", "lowest_plasmon_eV": 15.07, "interband_onset_eV": 0.34, "reflectance_percent": {"450 nm": 51, "550 nm": 50, "633 nm": 50, "650 nm": 50}, "permittivity_at_633_nm": {"ε1": 2.0, "ε2": 18}, "interband_ε2": {"0.5 eV": 7.1, "0.75 eV": 17, "1 eV": 39, "1.25 eV": 32, "1.5 eV": 27, "2 eV": 17, "3 eV": 16, "5 eV": 10}, "colour_CIELAB": {"L*": 76, "a*": 0, "b*": -1, "C*": 1}, "sunlight_absorbed_by_an_opaque_piece_percent": 46, "daylight_through_a_10_nm_film_percent": 25, "width_of_hyperbolic_range_eV": 0.0, "absorption_of_a_small_sphere_in_water_um2_per_um3": {"400 to 700 nm": 14, "700 to 1350 nm": 5.1}, "mean_interband_ε2_from_800_to_2500_nm": 26}, "ground_state": {"method": "r²SCAN", "program": "dft", "energy_above_hull_meV_per_atom": 38, "magnetic_order": "none"}, "notes_on_the_results": {"notes": ["The free electrons' plasma energy is 4.17 eV (4.4 across c and 3.7 along c). The plasmon is given for light polarised across c, where the crystal conducts best. That polarisation's ε₁ first rises through zero at 0.69 eV, but with an ε₂ of 14 that is too damped to count as a plasmon. The lowest zero that is sharp, or has little loss, is the plasmon at 15.07 eV.", "Up to 8 eV, the mean ε₂ of the transitions between bands has a local peak of 38 at 1.0 eV. For light polarised across c, the ε₂ of the transitions between bands first reaches 1 at 0.34 eV. A clear window, in which it stays under 1 just above the plasmon, is looked for only where the plasmon lies under 5 eV.", "At 633 nm, by axis, ε is 6.1 + 15i across c and −6.3 + 23i along c. Depending on the polarisation, it reflects 44% across c and 62% along c, a contrast of 18 points.", "The absorption of a small sphere of it in water has no strong, clear peak between 0.5 and 5 eV, but rises to 46 μm² per μm³ by 5 eV. The sphere's plasmon needs ε₁ near −3.5 and a small ε₂.", "From 1.57 eV to 2.92 eV, ε₁ is negative for one polarisation and positive for another, and that is the widest of several such stretches. But to count as hyperbolic it has to be larger in size than ε₂ in both, and no such range is 0.05 eV wide. Within that stretch it comes nearest at 2.00 eV, where ε is 6.5 + 15i across c and −6.1 + 22i along c.", "The remaining notes are on the crystal's structure and ground state.", "The crystal lies 38 meV per atom above another structure of this formula, one built by analogy with a form of LaPtAuGe₂, in space group P4/nmm."]}, "run_times": {"this_property": ["r²SCAN single point with independent-particle optics (5 atoms, 600 k-points, 81 bands, k·p interpolation between the k-points): 65 s on 4 vCPUs (Intel Xeon)."]}}